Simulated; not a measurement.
{"property": "core-level binding energies and their shifts (XPS)", "surface": "AlN(0001), with three F for every four top Al atoms", "species": "HCl (hydrogen chloride), after a reaction on the surface. It is split into Cl (bonded to the surface's Al) and H (bonded to the surface's F). Within the adsorbate 1 Cl–H bond opened. Within the slab 4 Al–F bonds opened.", "structure_from": "r²SCAN+rVV10 in our DFT code relaxed it, after a search with a learned potential. That search was for the whole adsorbate and met this product on the way, so other products may lie lower, and the barrier to it wasn't calculated. In that functional it lies at -1.34 eV from the clean slab and the free adsorbate.", "series": ["Core levels of the products of the adsorption of the hydrides of Si, P, S and Cl on AlN(0001), with three F for every four top Al atoms, changing the element", "Core levels of the products of the adsorption of the hydrogen halides on AlN(0001), with three F for every four top Al atoms, changing the halogen", "Core levels of the products of the adsorption of HCl on F-ended (0001) faces of semiconductors, changing the compound", "Core levels of the products of the adsorption of HCl on AlN(0001), changing how the surface is ended"], "slab": "The slab was cut from the bulk crystal, with 4 bilayers, and H on three in four of the back's N atoms, which fills its bands. The lowest 2 bilayers and those H are held. The top's arrangement is the lowest in DFT of several that annealing with the learned potential PET-MAD-S proposed. Here its cell has 48 N, 48 Al, 10 H, 9 F and Cl in all, on 1.00 nm², which makes 1.00 of the added species per nm². The slab is undoped, so the field of the crystal's spontaneous polarisation isn't screened by carriers. Its lowest empty level lies at its back, which narrows its gap and can take an adsorbate's electron. In the pattern that was calculated for this cell, two F in three lean into uneven bridges.", "definition": "A binding energy is the energy that takes one electron out of that atom's core shell, with the other electrons relaxed and the nuclei held, as in the main line of an X-ray photoelectron spectrum (XPS). It counts from the clean face's vacuum level, with the substrate's own lines held where they are on the clean face, as spectra are aligned in practice. A measured spectrum counts from the sample's Fermi level, and so lies several eV lower, so it's the distances between the lines here, the substrate's included, that compare with one. A shift is this line less the other, so that a positive one is a higher binding energy. Its initial-state part is the change in the depth of the shell's Kohn–Sham level without a hole, and its final-state part is the rest, which is negative where the hole is better screened. Satellites, multiplets and vibrations are left out.", "method": "Plane-wave PAW DFT in VASP 6.6.1, in r²SCAN, HSE06 and PBEsol, all on that one structure, with a cutoff of 450 eV, real-space projectors, Gaussian smearing of 0.05 eV, the Γ point, and the Coulomb kernel cut off across the vacuum. The PAW files are N_GW, Al_GW, H, F and Cl_GW. Each energy is the difference of two self-consistent total energies, with and without the hole (ΔSCF). The hole is spherical and has no spin, and the rest of the core is frozen. The runs have no spin. The electron leaves the slab. Our own classical correction turns the thin slab, with a hole in every cell, into a thick solid with one hole. It treats the hole as a charge in a layered dielectric (after Komsa and Pasquarello, Phys. Rev. Lett. 110, 095505, 2013), whose permittivity is the slab's own answer to a field in r²SCAN. With a hole the bands' fillings are held, with few or no empty bands, so VASP's warnings of too few bands and of their order are expected. The energy is minimised until a step gains under 3 meV, or for at most 16 steps (twice, if those still gain over 30), in PBEsol from the ground state's orbitals, and then in each other functional from the last one's. That aims at the state which grows out of the ground state, though where the hole pulls an empty level down, electrons can drift into it. Charges are Bader's, from critic2, and count the hole's own. They're only a rough guide to a shift, since a hole makes its atom's basin swell, and the border between two atoms of one element moves easily. So a species' gain of Bader electrons overstates what the hole draws from the slab, most of all where its atom is bonded to the surface. A bond here is a distance within about 0.4 Å of the sum of two covalent radii.", "scale": "The calculation gives only differences, so each functional is made to match one measured line of each element, which no shift depends on: Cl 2p3/2 at 207.39 eV in HCl gas (as given by Beach, 1985); Al 2p3/2 at 72.7 eV from the Fermi level in aluminium (as given by Preobrajenski et al., 2021), with HSE06 made to match r²SCAN on AlCl3 gas instead; F 1s at 694.31 eV in HF gas (as given by Beach, 1985); N 1s at 405.52 eV in NH3 gas (as given by Jana and Herbert, 2023). ", "known_errors": "Our lab check was on OH, water and small molecules on oxides, half of them on TiO₂. r²SCAN missed 14 measured shifts between two lines of one element in one sample by 0.30 eV on average, or 11% of their mean size (HSE06 by 0.31 eV and PBEsol by 0.29 eV), and by 1.1 at most, and had the right sign in 14 of the 14 of 0.2 eV or more. It missed 4 distances between lines of unlike elements by 0.34 eV on average, or 0.16% (HSE06 by 0.26 eV and PBEsol by 0.53 eV), and by 0.5 at most. That met our own marks. It had no case like this one, with such a species on this sort of substrate, so these values' errors may be larger. The scale of Al is set in a metallic crystal, and carries over to other materials less well. On such scales r²SCAN's binding energies of gases were off from measurements by -0.1 to +0.1 eV for Sn, -1.2 to -0.3 eV for Ti, -1.1 to -0.3 eV for Cr, +0.3 to +0.4 eV for Fe and +0.2 to +0.9 eV for Co (at most 0.3%), and no other element was tested. A distance between such a line and another element's has that error too, and shifts between like compounds should be surer. On the molecules by which we chose the PAW files, r²SCAN's shifts differed on average from those of all-electron PySCF, whose whole core relaxes, by 0.09 eV for Cl (3%; 7 molecules; 0.03 eV in the final-state part alone), 0.15 eV for Al (6%; 6 molecules; 0.09 eV in the final-state part alone), 0.03 eV for F (3%; 8 molecules; 0.01 eV in the final-state part alone) and 0.04 eV for N (1%; 8 molecules; 0.02 eV in the final-state part alone). In tests on a few insulators and semiconductors, a line moved by 0.03 eV on average and 0.16 at most with the holes twice as far apart, at the same coverage (21 holes, in PBEsol); by 0.03 eV on average and 0.10 at most with a thicker slab (9 holes, in PBEsol); by 0.01 eV on average and 0.08 at most with a finer k-mesh (15 holes, in PBEsol); by 0.03 eV on average and 0.13 at most with a cutoff of 600 eV and exact projectors (9 holes, in r²SCAN). Between our thin slabs of one compound, the distance of the substrate's own lines from each other varies by up to about 0.4 eV (0.7 in SrTiO₃). No shift of a surface species from a free molecule was checked against measurements, and such a one also has the error of the face's vacuum level. The lines are for this coverage, and include the field of the species in the other cells. In three PBEsol tests outside metals, a quarter of the coverage moved a line by 0.14 to 0.37 eV, or 14 to 27% of the species' change to the vacuum level. A line also depends on its structure: bonds 0.02 Å shorter moved one molecule's Hf 4f by 0.22 eV.", "substrate": {"about": "Its own lines are of a hole on one atom near the clean slab's middle, which is only 5 Å under its outermost atoms, moved by their initial-state shifts to the mean of that element's atoms there.", "doubt": "This polar slab has a field of its own, which tilted the inner levels by about 0.38 eV a bilayer in a PBEsol test of one ending. That lowers the top's lines against the substrate's own by roughly 0.55 eV, which isn't taken out, and can be most of a shift.", "binding_energy_eV": {"Al 2p3/2": {"r²SCAN": 80.04, "HSE06": 80.06, "PBEsol": 79.88}, "N 1s": {"r²SCAN": 403.33, "HSE06": 403.48, "PBEsol": 403.47}}, "standard_deviation_of_those_atoms'_levels_in_r²SCAN_eV": {"Al": 0.25, "N": 0.09}, "electronic_permittivity_in_the_slab's_middle_in_r²SCAN": 4.3, "change_of_the_vacuum_level_from_the_clean_face's_in_r²SCAN_eV": 0.71}, "lines": [{"line": "Cl 2p3/2", "atom": "Cl1", "which_is": "Cl, bonded to Al of the surface", "atoms_like_it_with_itself": 1, "bond_lengths_ang": {"surface Al": [2.21]}, "hydrogen_bonds": ["accepted from F, 1.67 Å from the H"], "height_over_the_clean_face's_outermost_heavy_atom_ang": 0.5, "binding_energy_eV": {"r²SCAN": 205.67, "HSE06": 205.68, "PBEsol": 205.66}, "shifts": [{"from": "free HCl's Cl bonded to H", "eV": {"r²SCAN": -1.72, "HSE06": -1.71, "PBEsol": -1.73}, "initial-state_part_in_r²SCAN_eV": 0.55, "final-state_part_in_r²SCAN_eV": -2.27}], "in_r²SCAN": {"bader_charge_without_and_with_the_hole_e": [-0.69, 0.06], "species'_gain_of_bader_electrons_with_the_hole": 0.26, "correction_for_the_hole's_images_already_included_eV": 3.31}}, {"line": "Al 2p3/2", "atom": "Al2", "which_is": "surface Al bonded to 3 N, and to Cl of the species", "atoms_like_it_with_itself": 1, "bond_lengths_ang": {"N": [1.87, 1.89, 1.9], "species Cl": [2.21]}, "height_over_the_clean_face's_outermost_heavy_atom_ang": -1.7, "binding_energy_eV": {"r²SCAN": 80.23, "HSE06": 80.24, "PBEsol": 80.05}, "shifts": [{"from": "the substrate's own line", "eV": {"r²SCAN": 0.19, "HSE06": 0.18, "PBEsol": 0.17}, "initial-state_part_in_r²SCAN_eV": 0.03, "final-state_part_in_r²SCAN_eV": 0.16}], "in_r²SCAN": {"bader_charge_without_and_with_the_hole_e": [2.4, 2.64], "correction_for_the_hole's_images_already_included_eV": 3.02}}, {"line": "F 1s", "atom": "F3", "which_is": "surface F bonded to H and Al", "atoms_like_it_with_itself": 1, "bond_lengths_ang": {"H": [1.08], "Al": [1.8]}, "hydrogen_bonds": ["donated to Cl, 1.67 Å from the H"], "height_over_the_clean_face's_outermost_heavy_atom_ang": 0.0, "binding_energy_eV": {"r²SCAN": 693.47, "HSE06": 693.4, "PBEsol": 693.34}, "in_r²SCAN": {"bader_charge_without_and_with_the_hole_e": [-0.81, -0.03], "correction_for_the_hole's_images_already_included_eV": 3.25}}, {"line": "F 1s", "atom": "F4", "which_is": "surface F bonded to Al", "atoms_like_it_with_itself": 2, "bond_lengths_ang": {"Al": [1.66]}, "height_over_the_clean_face's_outermost_heavy_atom_ang": -0.1, "binding_energy_eV": {"r²SCAN": 690.48, "HSE06": 690.41, "PBEsol": 690.44}, "in_r²SCAN": {"bader_charge_without_and_with_the_hole_e": [-0.86, -0.01], "correction_for_the_hole's_images_already_included_eV": 3.19}}, {"line": "F 1s", "atom": "F5", "which_is": "surface F bonded to Al", "atoms_like_it_with_itself": 1, "bond_lengths_ang": {"Al": [1.7]}, "height_over_the_clean_face's_outermost_heavy_atom_ang": -0.2, "binding_energy_eV": {"r²SCAN": 690.84, "HSE06": 690.78, "PBEsol": 690.81}, "in_r²SCAN": {"bader_charge_without_and_with_the_hole_e": [-0.87, -0.03], "correction_for_the_hole's_images_already_included_eV": 3.17}}, {"line": "Al 2p3/2", "atom": "Al6", "which_is": "surface Al bonded to F and 3 N", "atoms_like_it_with_itself": 1, "bond_lengths_ang": {"F": [1.8], "N": [1.88, 1.88, 1.88]}, "height_over_the_clean_face's_outermost_heavy_atom_ang": -1.8, "binding_energy_eV": {"r²SCAN": 80.56, "HSE06": 80.6, "PBEsol": 80.37}, "shifts": [{"from": "the substrate's own line", "eV": {"r²SCAN": 0.52, "HSE06": 0.54, "PBEsol": 0.49}, "initial-state_part_in_r²SCAN_eV": 0.19, "final-state_part_in_r²SCAN_eV": 0.33}], "in_r²SCAN": {"bader_charge_without_and_with_the_hole_e": [2.43, 2.75], "correction_for_the_hole's_images_already_included_eV": 2.98}}, {"line": "Al 2p3/2", "atom": "Al7", "which_is": "surface Al bonded to 3 N and F", "atoms_like_it_with_itself": 2, "bond_lengths_ang": {"N": [1.86, 1.88, 1.92], "F": [1.92]}, "height_over_the_clean_face's_outermost_heavy_atom_ang": -1.8, "binding_energy_eV": {"r²SCAN": 80.95, "HSE06": 81.0, "PBEsol": 80.74}, "shifts": [{"from": "the substrate's own line", "eV": {"r²SCAN": 0.91, "HSE06": 0.94, "PBEsol": 0.86}, "initial-state_part_in_r²SCAN_eV": 0.62, "final-state_part_in_r²SCAN_eV": 0.29}], "in_r²SCAN": {"bader_charge_without_and_with_the_hole_e": [2.42, 2.68], "range_of_the_like_atoms'_initial-state_shifts_from_this_one_eV": [0.0, 0.14], "correction_for_the_hole's_images_already_included_eV": 2.94}}], "agreement_of_the_functionals": {"shifts_whose_sign_they_agree_on": 4, "shifts_whose_sign_they_disagree_on": 0, "their_mean_span": "0.04 eV, or 5% of the shifts' mean size"}, "clean_face's_top_atoms'_binding_energies_in_r²SCAN_eV": ["F bonded to Al, 0.0 Å deep: 690.78", "Al bonded to 3 N and 2 F, 1.7 Å deep: 81.33", "F bonded to 2 Al, 0.5 Å deep: 692.13", "Al bonded to F and 3 N, 1.7 Å deep: 80.08", "Al bonded to F and 3 N, 1.8 Å deep: 80.69"], "structure": {"about": "In Å, with z along the outward normal. The atoms with lines are numbered, and the rest of the species and the slab's nearest atoms follow.", "cell_ang": [[10.752, 0.0, 0.0], [-5.376, 9.311, 0.0], [0.0, 0.0, 22.0]], "atoms": ["Cl1 0.00 0.00 0.00", "Al2 -0.24 -0.08 -2.20", "F3 2.20 1.55 -0.45", "F4 -0.36 3.20 -0.61", "F5 -2.35 8.38 -0.68", "Al6 2.48 1.45 -2.22", "Al7 -2.77 4.71 -2.25", "H 1.37 0.94 -0.12", "Al -0.19 3.02 -2.25", "Al -2.84 7.74 -2.18", "N -1.06 4.51 -2.97", "N -1.10 1.47 -2.82", "N -3.79 6.19 -2.77", "N 1.55 -0.07 -2.82", "N 1.62 3.01 -2.80", "N 4.30 1.41 -2.71", "N -1.22 -1.63 -2.69", "N -3.74 3.12 -2.71", "F -1.75 5.76 -1.00", "N -1.10 7.66 -2.90", "Al -0.14 9.11 -2.22", "Al -0.34 6.09 -2.26", "Al -3.80 6.15 -4.67", "Al 4.28 1.46 -4.65", "Al -1.14 -1.63 -4.64", "Al -1.10 4.56 -4.79", "Al 1.57 -0.08 -4.70", "Al 1.60 3.02 -4.68", "N -2.91 4.60 -5.31", "N 2.49 1.47 -5.29", "Al -1.10 1.47 -4.70"]}, "run_times": ["the ground state of a slab in VASP, in PBEsol and then r²SCAN and then HSE06, with its answer to a field (116 atoms): 997 s on 16 vCPUs (Intel Xeon).", "a core hole of a slab in VASP, in PBEsol and then r²SCAN and then HSE06, 7 runs (116 atoms): 331 to 470 s each on 16 vCPUs (AMD EPYC, Intel Xeon)."]}